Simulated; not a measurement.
{"material": "amorphous Dy₀.₆Ga₀.₄O₁.₅ on Si", "family": "amorphous insulators on silicon, germanium and other cubic channels", "design": {"channel": "Si", "host": "Dy", "guest": "Ga", "share": 0.4, "nitrogen": 0}, "what": "one periodic stack of amorphous Dy₀.₆Ga₀.₄O₁.₅ and Si(001), with two interfaces", "formula": "Dy29Ga19O88Si88", "method": "A stack is periodic, with two abrupt interfaces on Si(001), and has no native oxide, interlayer, hydrogen or fixed charge. The insulator has just enough extra anions to take the electrons of the faces' cut bonds. The insulator was melted and quenched between the faces by the learned potential PET-MAD, with every mass set to 25 u, under restraints that keep the channel whole, its back bonds free of anions, the anions apart and the film unpolarised. Then r²SCAN relaxed it for up to about eight steps at one k-point, with the channel's inner planes held, and lined up the two sides by the potentials at their atoms. The insulator's edges are medians over 6 cells of the glass alone, which PET-MAD quenched and r²SCAN relaxed. They are from PBE0 with 1/ε∞ of exact exchange, in one snapshot of PET-MAD's zero-point and 300 K vibrations. The channel's edges are HSE06's at r²SCAN's lattice, with the valence edge raised as spin–orbit coupling raises r²SCAN's. The code is our DFT code, but for the channel's lattice and spin–orbit shift and the glass's ε∞, which are VASP's.", "check_against_measurements": {"summary": "This method failed its check, against internal photoemission from one group on 12 channels and photoemission from seven groups on silicon. Between channels, a change in the insulator's conduction edge over the channel's valence edge was 0.68 eV off (root mean square), where 0.5 was allowed and predicting no change gives 0.70. A change of insulator was 0.69 eV off for electrons, against 0.64, and 0.87 for holes, against 0.92. Without silica, both were about twice as far off as predicting no change. Against internal photoemission, the conduction edges of insulators other than silica lay 0.5 eV too low on silicon, on average, and 0.5 eV too high on germanium. Barriers for holes were 0.7 eV too high on average, and Al₂O₃'s and HfO₂'s on silicon 0.9 to 2.3 eV too high. Nine of the alloy channels weren't compared, SiGe among them. The channel's gap, which the barrier for electrons subtracts, is unchecked, as are the density, the permittivity and the bonds.", "properties": {}}, "known_limit": "Where our DFT code holds a lanthanide's 4f shell in the core, it uses pslibrary's PAW files with an added f projector. That projector was set by agreement with VASP, so a repeat in VASP isn't wholly independent.", "caveats": ["The potential feels no long-range field, and it sets where the ions near the interface end up, and so the interface's dipole. Melting eight pairs again in r²SCAN moved their mean barriers by up to 0.7 eV, and the standard errors leave that out.", "A stack has a gap if r²SCAN gives it over 0.3 eV at its one k-point. The others are averaged in, and the mean is unsound if they are the majority.", "The learned potential treated Dy as Y. DFT has Dy with its 4f shell in the core, so the edges leave out any 4f levels.", "By our own rule, a cell is partly crystallised if its cations' strongest Bragg peak is over half a perfect crystal's. Glassy ones have 0.15 to 0.4 of it, and some lie between.", "The hybrid's gaps of these glasses can miss those of real films by about 2 eV either way. Silica's is 9.9 eV against a measured 8.9 (Afanas'ev and Stesmans, 2000)."], "against_photoemission": "This very pair wasn't compared. This design may miss by another amount.", "this_stack": {"electron_barrier_ev": 1.141, "hole_barrier_ev": 3.078, "r2scan_gap_at_one_k_point_ev": 1.393}, "mean_of_all_stacks": {"electron_barrier_ev": 1.11, "hole_barrier_ev": 3.107, "percent_with_a_gap": 90.0}, "partly_crystallised": false, "strongest_bragg_peak_of_the_cations": 0.184, "mean_atom_of_the_channel_faces": {"bonds_to_insulator_anions": 2.0, "bonds_to_insulator_cations": 0.062, "bonds_along_the_face": 0.0, "share_with_under_four_bonds": 0.0}, "largest_force_left_ev_angstrom": 0.056, "quench_ps": 14.4, "structure_from_learned_potential": {"lattice_angstrom": [[10.88, 0.0, 0.0], [0.0, 10.88, 0.0], [0.0, 0.0, 31.934]], "sites_fractional": [["Si", 0.9883, 0.9753, 0.4293], ["Si", 0.2693, 0.2542, 0.4238], ["Si", 0.0616, 0.4917, 0.4389], ["Si", 0.2362, 0.7307, 0.4289], ["Si", 0.511, 0.0124, 0.422], ["Si", 0.7251, 0.2264, 0.425], ["Si", 0.4831, 0.4691, 0.4277], ["Si", 0.7684, 0.7735, 0.429], ["Si", 0.1316, 0.3696, 0.3834], ["Si", 0.3742, 0.119, 0.3802], ["Si", 0.1237, 0.8665, 0.385], ["Si", 0.3803, 0.6233, 0.3869], ["Si", 0.6215, 0.3678, 0.3822], ["Si", 0.879, 0.1206, 0.3868], ["Si", 0.627, 0.8716, 0.3841], ["Si", 0.8644, 0.6203, 0.3889], ["Si", 0.9978, 0.2493, 0.3424], ["Si", 0.2441, 0.9941, 0.3409], ["Si", 0.9962, 0.7429, 0.3426], ["Si", 0.2536, 0.5016, 0.3416], ["Si", 0.4972, 0.2478, 0.3389], ["Si", 0.752, 0.0001, 0.3417], ["Si", 0.5, 0.7478, 0.3421], ["Si", 0.7469, 0.4985, 0.3419], ["Si", 0.125, 0.125, 0.2981], ["Si", 0.375, 0.375, 0.2981], ["Si", 0.125, 0.625, 0.2981], ["Si", 0.375, 0.875, 0.2981], ["Si", 0.625, 0.125, 0.2981], ["Si", 0.875, 0.375, 0.2981], ["Si", 0.625, 0.625, 0.2981], ["Si", 0.875, 0.875, 0.2981], ["Si", 0.0, 0.0, 0.2555], ["Si", 0.25, 0.25, 0.2555], ["Si", 0.0, 0.5, 0.2555], ["Si", 0.25, 0.75, 0.2555], ["Si", 0.5, 0.0, 0.2555], ["Si", 0.75, 0.25, 0.2555], ["Si", 0.5, 0.5, 0.2555], ["Si", 0.75, 0.75, 0.2555], ["Si", 0.125, 0.375, 0.2129], ["Si", 0.375, 0.125, 0.2129], ["Si", 0.125, 0.875, 0.2129], ["Si", 0.375, 0.625, 0.2129], ["Si", 0.625, 0.375, 0.2129], ["Si", 0.875, 0.125, 0.2129], ["Si", 0.625, 0.875, 0.2129], ["Si", 0.875, 0.625, 0.2129], ["Si", 0.0, 0.25, 0.1703], ["Si", 0.25, 0.0, 0.1703], ["Si", 0.0, 0.75, 0.1703], ["Si", 0.25, 0.5, 0.1703], ["Si", 0.5, 0.25, 0.1703], ["Si", 0.75, 0.0, 0.1703], ["Si", 0.5, 0.75, 0.1703], ["Si", 0.75, 0.5, 0.1703], ["Si", 0.125, 0.125, 0.1278], ["Si", 0.375, 0.375, 0.1278], ["Si", 0.125, 0.625, 0.1278], ["Si", 0.375, 0.875, 0.1278], ["Si", 0.625, 0.125, 0.1278], ["Si", 0.875, 0.375, 0.1278], ["Si", 0.625, 0.625, 0.1278], ["Si", 0.875, 0.875, 0.1278], ["Si", 0.0005, 0.999, 0.0835], ["Si", 0.2518, 0.2491, 0.0836], ["Si", 0.0055, 0.4975, 0.0841], ["Si", 0.2505, 0.7465, 0.0838], ["Si", 0.5033, 0.0019, 0.085], ["Si", 0.7493, 0.2495, 0.0835], ["Si", 0.5049, 0.501, 0.0855], ["Si", 0.7517, 0.7458, 0.0855], ["Si", 0.133, 0.377, 0.0386], ["Si", 0.3888, 0.1336, 0.0411], ["Si", 0.1204, 0.8668, 0.0405], ["Si", 0.3849, 0.6233, 0.0416], ["Si", 0.6306, 0.3843, 0.0412], ["Si", 0.8753, 0.1251, 0.0394], ["Si", 0.6321, 0.8756, 0.0435], ["Si", 0.8801, 0.6246, 0.0429], ["Si", 0.9834, 0.2714, 0.9976], ["Si", 0.2684, 0.9872, 0.0068], ["Si", 0.9789, 0.7536, 0.9944], ["Si", 0.2875, 0.4803, 0.9974], ["Si", 0.5, 0.2779, 0.9957], ["Si", 0.7756, 0.9681, 0.998], ["Si", 0.4868, 0.7771, 0.0011], ["Si", 0.7746, 0.4929, 0.9971], ["O", 0.5804, 0.7336, 0.7475], ["O", 0.2496, 0.6435, 0.6233], ["O", 0.0067, 0.216, 0.9507], ["O", 0.3692, 0.8753, 0.9936], ["Ga", 0.5563, 0.4788, 0.6845], ["Dy", 0.9714, 0.518, 0.9098], ["Dy", 0.7745, 0.2311, 0.9314], ["Dy", 0.2148, 0.8507, 0.5999], ["O", 0.3725, 0.4397, 0.8261], ["O", 0.2036, 0.9902, 0.5301], ["O", 0.6963, 0.0075, 0.5197], ["Dy", 0.1854, 0.1015, 0.7364], ["Ga", 0.3522, 0.8905, 0.512], ["O", 0.3561, 0.7713, 0.5542], ["O", 0.51, 0.458, 0.8945], ["O", 0.1445, 0.6157, 0.4423], ["Dy", 0.616, 0.8213, 0.6884], ["Dy", 0.2021, 0.3219, 0.8228], ["O", 0.8568, 0.2352, 0.6176], ["O", 0.1364, 0.4494, 0.7758], ["O", 0.3269, 0.8972, 0.8053], ["O", 0.213, 0.6239, 0.7064], ["O", 0.1611, 0.2977, 0.5566], ["O", 0.7916, 0.8018, 0.7992], ["O", 0.0711, 0.6981, 0.7977], ["Ga", 0.3204, 0.3279, 0.6955], ["O", 0.2492, 0.5519, 0.9557], ["O", 0.3079, 0.1672, 0.787], ["O", 0.9595, 0.9242, 0.8584], ["O", 0.6947, 0.2209, 0.7239], ["Dy", 0.3119, 0.5282, 0.8921], ["O", 0.2297, 0.2147, 0.4702], ["O", 0.539, 0.8527, 0.6231], ["O", 0.689, 0.7871, 0.562], ["O", 0.7161, 0.7881, 0.8922], ["O", 0.0737, 0.9682, 0.7687], ["O", 0.8523, 0.6333, 0.6322], ["O", 0.9304, 0.8998, 0.5367], ["O", 0.2341, 0.9874, 0.877], ["Ga", 0.777, 0.8531, 0.5157], ["O", 0.7469, 0.0106, 0.603], ["O", 0.802, 0.8914, 0.6834], ["Dy", 0.5048, 0.6701, 0.5848], ["O", 0.083, 0.4271, 0.485], ["O", 0.0665, 0.1791, 0.8501], ["O", 0.6747, 0.5033, 0.7258], ["O", 0.2348, 0.0709, 0.6111], ["Ga", 0.0236, 0.4146, 0.7334], ["O", 0.5871, 0.2407, 0.9573], ["O", 0.635, 0.508, 0.5726], ["O", 0.9802, 0.5822, 0.7264], ["O", 0.5298, 0.4866, 0.4757], ["O", 0.7648, 0.2908, 0.468], ["Ga", 0.3307, 0.69, 0.6732], ["O", 0.7115, 0.0073, 0.9534], ["O", 0.3362, 0.2333, 0.8764], ["O", 0.1537, 0.3059, 0.7082], ["Dy", 0.8544, 0.8319, 0.6152], ["O", 0.9201, 0.5325, 0.4285], ["O", 0.5652, 0.9865, 0.7928], ["O", 0.2276, 0.0264, 0.9597], ["O", 0.3394, 0.6432, 0.7805], ["O", 0.0076, 0.1042, 0.6979], ["Dy", 0.2941, 0.3868, 0.5086], ["O", 0.6416, 0.2691, 0.5424], ["Ga", 0.3793, 0.7477, 0.8229], ["O", 0.9101, 0.3696, 0.6873], ["Ga", 0.1801, 0.6132, 0.7639], ["Dy", 0.0423, 0.6246, 0.6613], ["Dy", 0.0354, 0.2467, 0.65], ["O", 0.4605, 0.9891, 0.5507], ["Dy", 0.5231, 0.1407, 0.7507], ["O", 0.5431, 0.7109, 0.8309], ["O", 0.4501, 0.9762, 0.4671], ["O", 0.0816, 0.4472, 0.6263], ["Dy", 0.4121, 0.033, 0.6484], ["Ga", 0.8446, 0.803, 0.8567], ["O", 0.2814, 0.7949, 0.4707], ["Ga", 0.0414, 0.0009, 0.5033], ["Ga", 0.47, 0.3335, 0.8574], ["O", 0.6399, 0.3781, 0.6478], ["O", 0.3148, 0.8564, 0.6634], ["O", 0.2937, 0.7216, 0.8735], ["Ga", 0.2473, 0.1413, 0.5586], ["O", 0.3666, 0.3709, 0.4378], ["O", 0.872, 0.8793, 0.4397], ["O", 0.4937, 0.6281, 0.662], ["Dy", 0.8964, 0.9949, 0.7402], ["Dy", 0.5064, 0.3374, 0.5922], ["O", 0.7969, 0.1456, 0.8736], ["O", 0.7331, 0.7319, 0.4767], ["Ga", 0.9259, 0.0856, 0.8421], ["Dy", 0.5346, 0.127, 0.5076], ["Dy", 0.7643, 0.2972, 0.8249], ["O", 0.5272, 0.7673, 0.9517], ["O", 0.3437, 0.3713, 0.6404], ["Dy", 0.6758, 0.5706, 0.8846], ["O", 0.5411, 0.1553, 0.6196], ["Dy", 0.7026, 0.1433, 0.6571], ["Dy", 0.5233, 0.5452, 0.7791], ["O", 0.5659, 0.0145, 0.6963], ["O", 0.8811, 0.8671, 0.9856], ["Ga", 0.7769, 0.3682, 0.7246], ["O", 0.0441, 0.8056, 0.6274], ["O", 0.6904, 0.498, 0.8174], ["O", 0.3585, 0.1578, 0.7012], ["O", 0.6105, 0.1252, 0.4377], ["Dy", 0.882, 0.6049, 0.7882], ["O", 0.8762, 0.3781, 0.9829], ["O", 0.135, 0.4378, 0.8799], ["O", 0.8559, 0.122, 0.7911], ["Dy", 0.8077, 0.152, 0.5554], ["Dy", 0.7047, 0.4418, 0.51], ["Ga", 0.0174, 0.3208, 0.5257], ["O", 0.3815, 0.367, 0.983], ["Dy", 0.1338, 0.873, 0.8242], ["Dy", 0.8079, 0.4496, 0.6127], ["O", 0.8771, 0.3927, 0.5464], ["Dy", 0.3261, 0.8693, 0.921], ["O", 0.8823, 0.3898, 0.7715], ["O", 0.7442, 0.5518, 0.9524], ["Ga", 0.6199, 0.8269, 0.7939], ["Ga", 0.2426, 0.4753, 0.6084], ["Ga", 0.6216, 0.8925, 0.9218], ["O", 0.3869, 0.2321, 0.541], ["O", 0.8103, 0.3928, 0.8886], ["Dy", 0.1701, 0.1551, 0.9087], ["O", 0.3622, 0.4848, 0.5655], ["O", 0.5632, 0.2369, 0.8223], ["O", 0.4875, 0.9572, 0.8954], ["O", 0.8876, 0.635, 0.861], ["O", 0.9821, 0.1551, 0.5222], ["O", 0.0112, 0.6773, 0.9529], ["Dy", 0.4084, 0.0548, 0.8395], ["O", 0.4443, 0.4104, 0.723], ["Ga", 0.607, 0.9378, 0.5771]]}, "structure_after_r2scan": {"lattice_angstrom": [[10.88, 0.0, 0.0], [0.0, 10.88, 0.0], [0.0, 0.0, 31.934]], "sites_fractional": [["Si", 0.9848, 0.9777, 0.4292], ["Si", 0.2678, 0.2583, 0.4241], ["Si", 0.0604, 0.4961, 0.4385], ["Si", 0.235, 0.7344, 0.4288], ["Si", 0.508, 0.0158, 0.4224], ["Si", 0.7214, 0.229, 0.4257], ["Si", 0.4806, 0.4724, 0.4271], ["Si", 0.7645, 0.7776, 0.4287], ["Si", 0.1299, 0.372, 0.3833], ["Si", 0.3711, 0.121, 0.3805], ["Si", 0.1214, 0.8685, 0.3851], ["Si", 0.3793, 0.6268, 0.387], ["Si", 0.6198, 0.3697, 0.3824], ["Si", 0.8763, 0.124, 0.3874], ["Si", 0.6239, 0.875, 0.3841], ["Si", 0.861, 0.6237, 0.3889], ["Si", 0.9973, 0.2496, 0.3423], ["Si", 0.2434, 0.9939, 0.3408], ["Si", 0.9948, 0.7432, 0.3428], ["Si", 0.2537, 0.5027, 0.3416], ["Si", 0.4968, 0.2477, 0.339], ["Si", 0.752, 0.0014, 0.3417], ["Si", 0.4999, 0.7488, 0.3417], ["Si", 0.7472, 0.4987, 0.3419], ["Si", 0.125, 0.125, 0.2981], ["Si", 0.375, 0.375, 0.2981], ["Si", 0.125, 0.625, 0.2981], ["Si", 0.375, 0.875, 0.2981], ["Si", 0.625, 0.125, 0.2981], ["Si", 0.875, 0.375, 0.2981], ["Si", 0.625, 0.625, 0.2981], ["Si", 0.875, 0.875, 0.2981], ["Si", 0.0, 0.0, 0.2555], ["Si", 0.25, 0.25, 0.2555], ["Si", 0.0, 0.5, 0.2555], ["Si", 0.25, 0.75, 0.2555], ["Si", 0.5, 0.0, 0.2555], ["Si", 0.75, 0.25, 0.2555], ["Si", 0.5, 0.5, 0.2555], ["Si", 0.75, 0.75, 0.2555], ["Si", 0.125, 0.375, 0.2129], ["Si", 0.375, 0.125, 0.2129], ["Si", 0.125, 0.875, 0.2129], ["Si", 0.375, 0.625, 0.2129], ["Si", 0.625, 0.375, 0.2129], ["Si", 0.875, 0.125, 0.2129], ["Si", 0.625, 0.875, 0.2129], ["Si", 0.875, 0.625, 0.2129], ["Si", 0.0, 0.25, 0.1703], ["Si", 0.25, 0.0, 0.1703], ["Si", 0.0, 0.75, 0.1703], ["Si", 0.25, 0.5, 0.1703], ["Si", 0.5, 0.25, 0.1703], ["Si", 0.75, 0.0, 0.1703], ["Si", 0.5, 0.75, 0.1703], ["Si", 0.75, 0.5, 0.1703], ["Si", 0.125, 0.125, 0.1278], ["Si", 0.375, 0.375, 0.1278], ["Si", 0.125, 0.625, 0.1278], ["Si", 0.375, 0.875, 0.1278], ["Si", 0.625, 0.125, 0.1278], ["Si", 0.875, 0.375, 0.1278], ["Si", 0.625, 0.625, 0.1278], ["Si", 0.875, 0.875, 0.1278], ["Si", 0.9986, 0.9999, 0.0835], ["Si", 0.2512, 0.2498, 0.0836], ["Si", 0.0041, 0.4984, 0.0841], ["Si", 0.249, 0.7483, 0.0837], ["Si", 0.5018, 0.0028, 0.085], ["Si", 0.748, 0.2508, 0.0836], ["Si", 0.5031, 0.5026, 0.0854], ["Si", 0.7501, 0.7472, 0.0855], ["Si", 0.1308, 0.3773, 0.0386], ["Si", 0.3874, 0.1345, 0.0409], ["Si", 0.1181, 0.869, 0.0403], ["Si", 0.3819, 0.6249, 0.0412], ["Si", 0.6293, 0.3858, 0.0414], ["Si", 0.8721, 0.1261, 0.0391], ["Si", 0.6294, 0.8764, 0.0432], ["Si", 0.8786, 0.6263, 0.0432], ["Si", 0.9793, 0.2731, 0.9976], ["Si", 0.265, 0.9902, 0.0067], ["Si", 0.9759, 0.7564, 0.9949], ["Si", 0.2846, 0.4806, 0.9976], ["Si", 0.4984, 0.2797, 0.9963], ["Si", 0.7721, 0.9696, 0.9978], ["Si", 0.4823, 0.7801, 0.0008], ["Si", 0.7721, 0.4958, 0.9978], ["O", 0.5708, 0.7424, 0.7472], ["O", 0.2341, 0.653, 0.6228], ["O", 0.0008, 0.2201, 0.9501], ["O", 0.364, 0.877, 0.9931], ["Ga", 0.5447, 0.488, 0.6843], ["Dy", 0.9647, 0.5241, 0.91], ["Dy", 0.7703, 0.2373, 0.9318], ["Dy", 0.2042, 0.8619, 0.5993], ["O", 0.3632, 0.4461, 0.8253], ["O", 0.1948, 0.9972, 0.531], ["O", 0.6847, 0.0165, 0.521], ["Dy", 0.176, 0.1107, 0.7352], ["Ga", 0.3461, 0.8978, 0.512], ["O", 0.349, 0.781, 0.5549], ["O", 0.5022, 0.4657, 0.8935], ["O", 0.1475, 0.6167, 0.4433], ["Dy", 0.6057, 0.8339, 0.6887], ["Dy", 0.1933, 0.3301, 0.8221], ["O", 0.8463, 0.2449, 0.6175], ["O", 0.1234, 0.4601, 0.776], ["O", 0.3172, 0.9056, 0.8045], ["O", 0.2026, 0.6352, 0.706], ["O", 0.1528, 0.3068, 0.5566], ["O", 0.7819, 0.8061, 0.7995], ["O", 0.0619, 0.7092, 0.7969], ["Ga", 0.3097, 0.337, 0.6953], ["O", 0.2439, 0.5484, 0.9553], ["O", 0.2985, 0.1751, 0.786], ["O", 0.9498, 0.9321, 0.8578], ["O", 0.6834, 0.2313, 0.7242], ["Dy", 0.3035, 0.5356, 0.8914], ["O", 0.2291, 0.2189, 0.4707], ["O", 0.5312, 0.8645, 0.6236], ["O", 0.6778, 0.7968, 0.5625], ["O", 0.7085, 0.792, 0.8916], ["O", 0.0635, 0.9778, 0.7677], ["O", 0.8424, 0.6424, 0.6316], ["O", 0.9189, 0.9104, 0.537], ["O", 0.2285, 0.9947, 0.8765], ["Ga", 0.7663, 0.8618, 0.5161], ["O", 0.737, 0.0229, 0.6037], ["O", 0.7927, 0.8982, 0.6837], ["Dy", 0.4994, 0.6825, 0.585], ["O", 0.0775, 0.4314, 0.4849], ["O", 0.0604, 0.1834, 0.8499], ["O", 0.6625, 0.512, 0.7257], ["O", 0.2235, 0.0813, 0.6115], ["Ga", 0.0126, 0.4247, 0.7329], ["O", 0.5827, 0.244, 0.9568], ["O", 0.6272, 0.5163, 0.5724], ["O", 0.9693, 0.592, 0.7254], ["O", 0.5276, 0.4938, 0.4749], ["O", 0.7589, 0.2915, 0.4696], ["Ga", 0.3194, 0.6994, 0.672], ["O", 0.7075, 0.0099, 0.9532], ["O", 0.3288, 0.2398, 0.8754], ["O", 0.143, 0.3145, 0.7083], ["Dy", 0.8432, 0.8416, 0.6162], ["O", 0.9195, 0.5392, 0.4285], ["O", 0.556, 0.9948, 0.7922], ["O", 0.2243, 0.0311, 0.9595], ["O", 0.3297, 0.6504, 0.7804], ["O", 0.9968, 0.115, 0.6975], ["Dy", 0.2854, 0.3942, 0.5082], ["O", 0.6319, 0.2784, 0.5427], ["Ga", 0.3684, 0.756, 0.8226], ["O", 0.8988, 0.3781, 0.6869], ["Ga", 0.1708, 0.6227, 0.7635], ["Dy", 0.0328, 0.6348, 0.6605], ["Dy", 0.0242, 0.2573, 0.6494], ["O", 0.4505, 1.0, 0.5512], ["Dy", 0.5123, 0.1507, 0.7504], ["O", 0.532, 0.7193, 0.8304], ["O", 0.4465, 0.9808, 0.4677], ["O", 0.0714, 0.4561, 0.6264], ["Dy", 0.4024, 0.0428, 0.6475], ["Ga", 0.8374, 0.8084, 0.8565], ["O", 0.2758, 0.8021, 0.4708], ["Ga", 0.0334, 0.0075, 0.5034], ["Ga", 0.4613, 0.3412, 0.8568], ["O", 0.63, 0.3868, 0.6477], ["O", 0.3046, 0.8659, 0.662], ["O", 0.2852, 0.7291, 0.8734], ["Ga", 0.2376, 0.1505, 0.5587], ["O", 0.3648, 0.3746, 0.4384], ["O", 0.8687, 0.8826, 0.4395], ["O", 0.4822, 0.6365, 0.6607], ["Dy", 0.8866, 0.0071, 0.7395], ["Dy", 0.4962, 0.3497, 0.5916], ["O", 0.7882, 0.1546, 0.8732], ["O", 0.7247, 0.7418, 0.4768], ["Ga", 0.9171, 0.0942, 0.8421], ["Dy", 0.5239, 0.1368, 0.5076], ["Dy", 0.7547, 0.3057, 0.8247], ["O", 0.5215, 0.7716, 0.9509], ["O", 0.3337, 0.3817, 0.6404], ["Dy", 0.6701, 0.5755, 0.8853], ["O", 0.5305, 0.1672, 0.619], ["Dy", 0.6908, 0.1582, 0.6567], ["Dy", 0.5153, 0.5544, 0.7791], ["O", 0.5563, 0.0263, 0.6958], ["O", 0.8776, 0.869, 0.9852], ["Ga", 0.766, 0.3783, 0.7244], ["O", 0.0331, 0.8163, 0.6271], ["O", 0.6826, 0.5076, 0.8175], ["O", 0.3491, 0.1667, 0.7004], ["O", 0.6059, 0.129, 0.4386], ["Dy", 0.8736, 0.6133, 0.7883], ["O", 0.873, 0.3812, 0.9833], ["O", 0.1277, 0.4446, 0.8788], ["O", 0.8484, 0.1329, 0.791], ["Dy", 0.7983, 0.1618, 0.5548], ["Dy", 0.6972, 0.4469, 0.51], ["Ga", 0.0093, 0.3274, 0.5255], ["O", 0.3801, 0.3687, 0.9836], ["Dy", 0.124, 0.8842, 0.8234], ["Dy", 0.7976, 0.4586, 0.6121], ["O", 0.8694, 0.3985, 0.5467], ["Dy", 0.3216, 0.8765, 0.9206], ["O", 0.8715, 0.3993, 0.7711], ["O", 0.7417, 0.5543, 0.9527], ["Ga", 0.6105, 0.8345, 0.794], ["Ga", 0.2323, 0.4846, 0.6079], ["Ga", 0.6151, 0.8973, 0.9214], ["O", 0.3777, 0.2415, 0.5419], ["O", 0.8023, 0.4001, 0.8881], ["Dy", 0.1652, 0.1612, 0.9086], ["O", 0.3522, 0.494, 0.5654], ["O", 0.555, 0.2466, 0.8211], ["O", 0.4819, 0.9634, 0.8946], ["O", 0.8831, 0.6412, 0.8609], ["O", 0.9749, 0.1615, 0.5229], ["O", 0.0074, 0.6813, 0.9529], ["Dy", 0.4, 0.0621, 0.8389], ["O", 0.4334, 0.4192, 0.7229], ["Ga", 0.5984, 0.9503, 0.5773]]}, "definitions": "The barrier for holes is the channel's valence edge less the insulator's, and that for electrons is the insulator's conduction edge less the channel's. By our own rule, the glass's valence edge passes over one filled level for every 20 anions, which in oxides usually puts it 0.2 to 0.7 eV under the highest, and with nitrogen can put it further. Its conduction edge passes over up to as many empty levels that are spread over fewer than ten atoms.", "run_times": ["r²SCAN and HSE06 on the channel's crystal in our DFT code (8 atoms): 26 s on 16 vCPUs (Intel Xeon).", "melt, quench and vibrations of the glass with PET-MAD, 6 runs (105 atoms): 1,174 to 2,427 s each on 4 vCPUs (AMD EPYC, Intel Xeon).", "r²SCAN relaxation of the glass in our DFT code, 6 runs (105 atoms): 135 to 325 s each on 16 vCPUs (AMD EPYC, Intel Xeon).", "levels of the glass in our DFT code, once with HSE06 and twice with dielectric-dependent PBE0, 6 runs (105 atoms): 336 to 485 s each on 16 vCPUs (AMD EPYC, Intel Xeon).", "melt and quench of the insulator on the channel with PET-MAD, 10 runs (224 atoms): 1,111 to 2,996 s each on 16 vCPUs (AMD EPYC).", "r²SCAN relaxation of the stack in our DFT code, 10 runs (224 atoms): 106 to 343 s each on 16 vCPUs (AMD EPYC, Intel Xeon)."]}